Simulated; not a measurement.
{"series": "Core levels after a step on bare TiN(100): AlMe₃ monomer loses one Me after another, the first as it arrives from the gas", "what_changes": "the number of ligands already lost", "about": "These values are gathered from the members' own records, and the series may have further members that aren't given here. A pair of members is compared in the methods that have both. The methods disagree on it if two put it in opposite orders, each by more than any stated margin, and it's otherwise too close to tell if one is within that margin. Signs are counted likewise. A percentage is null where the mean size is within the margin. Agreement between methods doesn't show that they're right.", "quantities": [{"quantity": "Al 2p3/2 binding energy from the Fermi level, in eV", "methods_and_checks": ["Plane-wave PAW DFT in VASP 6.6.1, as the difference of total energies with and without a core hole, corrected on a surface for the hole's periodic images. Each functional takes the same structure, which r²SCAN+rVV10 in our DFT code relaxed, mostly from a learned potential's proposal. Each element's binding energies are tied to one measured line, so the functionals' agreement on their size shows little, and it's their changes between members that test them. The runs have a frozen core, and on our test molecules r²SCAN's 2p shifts of Al, Si, P and S were on average 6 to 7% larger than all-electron PySCF's, by up to 0.6 eV, and some metals' were off by as large a share or more. A small shift whose initial- and final-state parts nearly cancel can be off by a larger one. A member with unlike atoms of an element gives the sort that its note names. Unless the quantity names an element, that atom can be of another element from one member to the next, as the one that binds comes first. Outside metals each face has its own zero, its vacuum level, so a change of binding energy between faces includes that of their potentials, and spectra wouldn't show it as it stands. Members can differ in their site and coverage, and their own records have the known errors."], "members": [{"member": "0", "note": "2p3/2 of Al in C2H6Al, bonded to 2 C, and to N and Ti of the surface; its own record has a doubt; its sort is unchecked against measurements", "r²SCAN": 72.56, "RPBE": 72.58, "PBEsol": 72.58}, {"member": "1", "note": "2p3/2 of Al in CH3Al, bonded to C, and to N of the surface; its own record has a doubt; its sort is unchecked against measurements", "r²SCAN": 72.29, "RPBE": 72.36, "PBEsol": 72.43}], "agreement": {"margin": 0.1, "all methods": {"on_each_member's_sign": {"agree": 2, "disagree": 0}, "on_each_pair's_order": {"agree": 1, "disagree": 0}}, "RPBE against r²SCAN": {"on_each_member's_sign": {"agree": 2, "disagree": 0}, "on_each_pair's_order": {"agree": 1, "disagree": 0}, "mean_difference": 0.045, "mean_absolute_difference_as_percent_of_the_mean_size": 0.1, "mean_absolute_difference_in_changes_between_members_as_percent_of_their_mean_size": 18.5}, "PBEsol against r²SCAN": {"on_each_member's_sign": {"agree": 2, "disagree": 0}, "on_each_pair's_order": {"agree": 1, "disagree": 0}, "mean_difference": 0.08, "mean_absolute_difference_as_percent_of_the_mean_size": 0.1, "mean_absolute_difference_in_changes_between_members_as_percent_of_their_mean_size": 44.4}}}, {"quantity": "C 1s binding energy from the Fermi level, in eV", "methods_and_checks": ["Plane-wave PAW DFT in VASP 6.6.1, as the difference of total energies with and without a core hole, corrected on a surface for the hole's periodic images. Each functional takes the same structure, which r²SCAN+rVV10 in our DFT code relaxed, mostly from a learned potential's proposal. Each element's binding energies are tied to one measured line, so the functionals' agreement on their size shows little, and it's their changes between members that test them. The runs have a frozen core, and on our test molecules r²SCAN's 2p shifts of Al, Si, P and S were on average 6 to 7% larger than all-electron PySCF's, by up to 0.6 eV, and some metals' were off by as large a share or more. A small shift whose initial- and final-state parts nearly cancel can be off by a larger one. A member with unlike atoms of an element gives the sort that its note names. Unless the quantity names an element, that atom can be of another element from one member to the next, as the one that binds comes first. Outside metals each face has its own zero, its vacuum level, so a change of binding energy between faces includes that of their potentials, and spectra wouldn't show it as it stands. Members can differ in their site and coverage, and their own records have the known errors."], "members": [{"member": "0", "note": "1s of C in CH3, bonded to 3 H, and to Ti of the surface; its own record has a doubt; its sort is unchecked against measurements", "r²SCAN": 283.07, "RPBE": 283.06, "PBEsol": 283.06}, {"member": "1", "note": "1s of C in CH3, bonded to 3 H, and to Ti of the surface; its own record has a doubt; its sort is unchecked against measurements", "r²SCAN": 282.87, "RPBE": 282.87, "PBEsol": 282.87}], "agreement": {"margin": 0.1, "all methods": {"on_each_member's_sign": {"agree": 2, "disagree": 0}, "on_each_pair's_order": {"agree": 1, "disagree": 0}}, "RPBE against r²SCAN": {"on_each_member's_sign": {"agree": 2, "disagree": 0}, "on_each_pair's_order": {"agree": 1, "disagree": 0}, "mean_difference": -0.005, "mean_absolute_difference_as_percent_of_the_mean_size": 0.0, "mean_absolute_difference_in_changes_between_members_as_percent_of_their_mean_size": 5.0}, "PBEsol against r²SCAN": {"on_each_member's_sign": {"agree": 2, "disagree": 0}, "on_each_pair's_order": {"agree": 1, "disagree": 0}, "mean_difference": -0.005, "mean_absolute_difference_as_percent_of_the_mean_size": 0.0, "mean_absolute_difference_in_changes_between_members_as_percent_of_their_mean_size": 5.0}}}, {"quantity": "shift from the substrate's own line, of a surface atom that the species has changed, in eV", "methods_and_checks": ["Plane-wave PAW DFT in VASP 6.6.1, as the difference of total energies with and without a core hole, corrected on a surface for the hole's periodic images. Each functional takes the same structure, which r²SCAN+rVV10 in our DFT code relaxed, mostly from a learned potential's proposal. Each element's binding energies are tied to one measured line, so the functionals' agreement on their size shows little, and it's their changes between members that test them. The runs have a frozen core, and on our test molecules r²SCAN's 2p shifts of Al, Si, P and S were on average 6 to 7% larger than all-electron PySCF's, by up to 0.6 eV, and some metals' were off by as large a share or more. A small shift whose initial- and final-state parts nearly cancel can be off by a larger one. A member with unlike atoms of an element gives the sort that its note names. Unless the quantity names an element, that atom can be of another element from one member to the next, as the one that binds comes first. Outside metals each face has its own zero, its vacuum level, so a change of binding energy between faces includes that of their potentials, and spectra wouldn't show it as it stands. Members can differ in their site and coverage, and their own records have the known errors."], "members": [{"member": "0", "note": "2p3/2 of surface Ti bonded to 5 N, and to C of the species; its own record has a doubt; its sort is unchecked against measurements", "r²SCAN": 0.39, "RPBE": 0.28, "PBEsol": 0.24}, {"member": "1", "note": "2p3/2 of surface Ti bonded to 5 N, and to C of the species; its own record has a doubt; its sort is unchecked against measurements", "r²SCAN": 0.42, "RPBE": 0.3, "PBEsol": 0.26}], "agreement": {"margin": 0.1, "all methods": {"on_each_member's_sign": {"agree": 2, "disagree": 0}, "on_each_pair's_order": {"agree": 0, "disagree": 0, "too_close_to_tell": 1}}, "RPBE against r²SCAN": {"on_each_member's_sign": {"agree": 2, "disagree": 0}, "on_each_pair's_order": {"agree": 0, "disagree": 0, "too_close_to_tell": 1}, "mean_difference": -0.115, "mean_absolute_difference_as_percent_of_the_mean_size": 28.4, "mean_absolute_difference_in_changes_between_members_as_percent_of_their_mean_size": null}, "PBEsol against r²SCAN": {"on_each_member's_sign": {"agree": 2, "disagree": 0}, "on_each_pair's_order": {"agree": 0, "disagree": 0, "too_close_to_tell": 1}, "mean_difference": -0.155, "mean_absolute_difference_as_percent_of_the_mean_size": 38.3, "mean_absolute_difference_in_changes_between_members_as_percent_of_their_mean_size": null}}}]}